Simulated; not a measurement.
{"formula": "Fe6IrGe", "space_group": "R-3m", "property": "magnetic ground state among collinear orders", "method": {"name": "r²SCAN", "program": "dft", "known_error": "On metals of V to Ni other than oxides and halides in our tests, it told rightly whether a magnet has a net moment or is an antiferromagnet in 82 of 96, made strong magnets' net moments 14% too large on average, and gave moments to 13 of 22 that have no magnetic order. Its competing phases and elements may have used any of our builds. Put on one zero, their energies agreed within 0.13 meV per atom in nine of ten, but about one magnetic run in fifty ended in another state."}, "notes": ["The moments are spins alone, and a site's is that within a sphere whose radius is about 0.4 of its atom's shortest bond.", "A label such as Fe1 counts that element's sites, in the structure's order.", "The values with spin–orbit coupling rest on a further run, with no atom moved and the spins started along c. All the others leave it out.", "Moments that are too large can reverse the polarisation's sign, as they do in iron.", "r²SCAN puts the magnetic metals Cr, Fe and Co too low in energy beside many of their compounds, so one that has been made can seem unstable, most of all where that element is among its competing phases.", "In our tests r²SCAN made most magnetic metals' net moments too large, a few by over half. A weak moment can be several times too large, and even a large one may not be real.", "The magnetic orders were compared without spin–orbit coupling, which is strong on Ir, and can change which is lowest."], "caution": "Some of these results are doubtful; see the notes after them.", "values": {"magnetic_order": "ferromagnetic", "kind_of_order_is_decided_in_this_method": true, "net_moment_μB_per_formula_unit": 17.4, "magnetisation_T": 2.03, "site_moments_μB": {"Fe1": 2.72, "Fe2": 2.81, "Fe3": 3.01, "Ir": 0.97, "Ge": -0.07}, "spin_polarisation_at_fermi_level_percent": -41, "with_spin_orbit": {"sizes_of_spin_moments_μB": {"Fe": {"from": 2.71, "to": 3.0}, "Ir": 0.94}, "net_spin_moment_μB_per_formula_unit": 17.32}, "without_it_on_the_same_k_points": {"sizes_of_spin_moments_μB": {"Fe": {"from": 2.72, "to": 3.01}, "Ir": 0.97}, "net_spin_moment_μB_per_formula_unit": 17.39}, "list_of_orders": [{"order": "parallel spins", "energy_meV_per_magnetic_atom": 0}, {"order": "spins opposed in 1/4 of the Fe1–Fe2 pairs at 2.51 Å, none of the Fe2–Fe3 pairs at 2.55 Å, none at 2.59 Å and none of the Fe1–Fe3 pairs at 2.92 Å", "energy_meV_per_magnetic_atom": 72}, {"order": "spins opposed in none of the Fe1–Fe2 pairs at 2.51 Å, none of the Fe2–Fe3 pairs at 2.55 Å, all at 2.59 Å and none of the Fe1–Fe3 pairs at 2.92 Å", "energy_meV_per_magnetic_atom": 83}, {"order": "spins opposed in all of the Fe1–Fe2 pairs at 2.51 Å, none of the Fe2–Fe3 pairs at 2.55 Å, none at 2.59 Å and all of the Fe1–Fe3 pairs at 2.92 Å", "energy_meV_per_magnetic_atom": 282}]}, "structure": {"cell": {"a": 4.126, "c": 20.359}, "sites": [["Fe", "6c", 0, 0, 0.1247], ["Fe", "6c", 0, 0, 0.2476], ["Fe", "6c", 0, 0, 0.3749], ["Ir", "3a", 0, 0, 0], ["Ge", "3b", 0, 0, 0.5]], "relaxed_in": "r²SCAN", "starting_structure": "a calculated one from the Alexandria database"}, "ground_state": {"method": "r²SCAN", "program": "dft", "energy_above_hull_meV_per_atom": 38}, "notes_on_the_results": {"notes": ["By their coarse meshes of k-points, the list's energies can be several meV off.", "The polarisation is averaged over about 0.1 eV, and is negative since it favours the minority spin.", "This is the lowest state found from 35 collinear starts. The list's distances and energies, per Fe, are from rougher runs with fewer k-points, on the structure relaxed from parallel spins. With the two compared states relaxed and with the full k-points, the best other state of short period (spins opposed in 1/4 of the Fe1–Fe2 pairs at 2.51 Å, 1/3 of Fe2–Fe3 at 2.55 Å, none at 2.59 Å and 2/3 of Fe1–Fe3 at 2.92 Å) lies 147 meV per Fe higher. An order that turns over less often, as with two layers up and two down, or unevenly, as with one spin in four, lies closer to parallel spins, at +69 meV per Fe with the full k-points, but isn't counted as the best other state. At least one more order whose period is longer than the shortest in its direction lies closer too, and isn't counted either. The list leaves out further states, from +92 up."]}}